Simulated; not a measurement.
{"formula": "C26H22N6", "space_group": "P-1", "property": "relaxed structure and formation energy", "method": {"name": "r²SCAN+rVV10", "program": "dft", "known_error": "On molecular and organic crystals with hydrogen in our tests, none with a Hubbard U, it put 14 formation energies 0.1 eV per atom below their measured enthalpies, and made volumes 5% too small, on average. Its competing phases and elements may have used any of our builds. Put on one zero, their energies agreed within 0.13 meV per atom in nine of ten, but about one magnetic run in fifty ended in another state."}, "notes": ["The hull is built from a list of measured and predicted phases of these elements, in the same method. Most of those were relaxed by a learned potential and then loosely by DFT, which in a few left the potential's cell as it was.", "The formation energy leaves out zero-point energy, which matters with so much hydrogen.", "The cohesive energy is relative to free atoms, and not to free molecules.", "An organic compound can lie far above the hull and still keep, since its bonds change only over high barriers.", "The groups are judged by their atoms' distances, and leave out bonds to metals.", "A label such as C1 counts that element's sites, in the structure's order.", "The formation energy is relative to graphite, H₂ molecules and N₂ molecules.", "Our list of phases has no other structure of this formula, so none was compared.", "In a crystal of molecules, the gap in r²SCAN+rVV10 was typically 35 to 45% narrower than by G₀W₀ in our tests."], "structure": {"cell": {"a": 5.501, "b": 7.764, "c": 11.705, "alpha": 97.44, "beta": 103.01, "gamma": 91.71}, "sites": [["C", "2i", 0.0212, 0.3976, 0.1832], ["C", "2i", 0.0239, 0.3078, 0.2789], ["C", "2i", 0.018, 0.0865, 0.8629], ["C", "2i", 0.0164, 0.9837, 0.5602], ["C", "2i", 0.1324, 0.9223, 0.3708], ["C", "2i", 0.1501, 0.8829, 0.2505], ["C", "2i", 0.1939, 0.8614, 0.6039], ["C", "2i", 0.1922, 0.7842, 0.7129], ["C", "2i", 0.195, 0.6077, 0.9061], ["C", "2i", 0.3223, 0.8285, 0.4329], ["C", "2i", 0.3637, 0.3722, 0.6264], ["C", "2i", 0.4092, 0.7872, 0.802], ["C", "2i", 0.4093, 0.7018, 0.8991], ["H", "2i", 0.0006, 0.046, 0.1174], ["H", "2i", 0.0264, 0.8247, 0.0656], ["H", "2i", 0.1877, 0.4722, 0.1789], ["H", "2i", 0.1943, 0.3087, 0.3472], ["H", "2i", 0.2131, 0.1116, 0.8606], ["H", "2i", 0.1973, 0.5405, 0.9819], ["H", "2i", 0.2129, 0.3233, 0.5503], ["H", "2i", 0.2902, 0.3938, 0.7055], ["H", "2i", 0.4446, 0.4947, 0.6108], ["H", "2i", 0.4237, 0.2915, 0.0304], ["H", "2i", 0.4244, 0.1406, 0.2047], ["N", "2i", 0.3425, 0.7843, 0.244], ["N", "2i", 0.3545, 0.7945, 0.5441], ["N", "2i", 0.45, 0.755, 0.3547]], "relaxed_in": "r²SCAN+rVV10", "before_relaxation": {"source": "a measured one from the Crystallography Open Database", "space_group": "P-1", "cell": {"a": 5.709, "b": 8.05, "c": 12.019, "alpha": 96.62, "beta": 102.1, "gamma": 90.95}, "sites": [["C", "2i", 0.0009, 0.392, 0.1802], ["C", "2i", 0.0084, 0.3063, 0.2762], ["C", "2i", 0.0117, 0.0847, 0.8593], ["C", "2i", 0.0151, 0.9835, 0.5593], ["C", "2i", 0.1322, 0.9224, 0.3719], ["C", "2i", 0.148, 0.8821, 0.2529], ["C", "2i", 0.1899, 0.8619, 0.6025], ["C", "2i", 0.1926, 0.7872, 0.7121], ["C", "2i", 0.2076, 0.6174, 0.905], ["C", "2i", 0.3134, 0.8289, 0.4318], ["C", "2i", 0.3759, 0.3695, 0.6237], ["C", "2i", 0.4006, 0.7937, 0.7976], ["C", "2i", 0.4074, 0.7109, 0.8945], ["H", "2i", 0.0085, 0.0306, 0.13], ["H", "2i", 0.0312, 0.8451, 0.0785], ["H", "2i", 0.1345, 0.4547, 0.1735], ["H", "2i", 0.1482, 0.3117, 0.3327], ["H", "2i", 0.1761, 0.1088, 0.8576], ["H", "2i", 0.2134, 0.5612, 0.9689], ["H", "2i", 0.2575, 0.3295, 0.5562], ["H", "2i", 0.301, 0.3864, 0.6883], ["H", "2i", 0.448, 0.4735, 0.6131], ["H", "2i", 0.4543, 0.2815, 0.048], ["H", "2i", 0.4639, 0.1464, 0.2098], ["N", "2i", 0.3354, 0.7839, 0.2474], ["N", "2i", 0.3469, 0.7943, 0.5427], ["N", "2i", 0.439, 0.7542, 0.3558]]}}, "values": {"formation_energy_eV_per_atom": 0.015, "energy_above_hull_meV_per_atom": 201, "cohesive_energy_eV_per_atom": 5.18, "band_gap_eV": 2.29, "gap_is_direct": false, "least_direct_gap_eV": 2.4, "density_g_per_cm3": 1.44, "volume_Å3_per_atom": 8.93, "magnetic_order": "none", "covalent_groups_of_non_metals_per_formula_unit": {"C26H22N6": 1}, "dimensions_of_bonding": 0, "is_polar": false, "nearest_neighbours_Å": {"C–H": 1.08, "C–N": 1.32, "N–N": 1.35, "C–C": 1.39}, "neighbours": {"C1, C2, C9, C12 and C13": "1 H at 1.08 to 1.09 Å and 2 C at 1.39 to 1.40 Å (C–C–C 120°)", "C3": "3 H at 1.09 Å and 1 C at 1.49 Å", "C4, C5 and C8": "3 C at 1.39 to 1.48 Å", "C6 and C7": "1 N at 1.32 to 1.33 Å and 2 C at 1.43 to 1.49 Å", "C10": "2 N at 1.34 and 1.35 Å and 1 C at 1.41 Å", "C11": "3 H at 1.09 Å and 1 N at 1.45 Å", "H1, H2, H3, H4, H5, H6, H7, H8, H9, H10 and H11": "1 C at 1.08 to 1.09 Å", "N1": "1 C at 1.33 Å and 1 N at 1.35 Å (C–N–N 108°)", "N2": "2 C at 1.32 and 1.34 Å (116° apart)", "N3": "1 N at 1.35 Å and 2 C at 1.35 and 1.45 Å"}, "lowest_mixture_of_other_formulas": [{"formula": "C", "share_of_atoms": 0.463}, {"formula": "NH3", "space_group": "P2_13", "share_of_atoms": 0.444, "formation_energy_eV_per_atom": -0.365, "structure_is_from": "the Materials Project"}, {"formula": "CH4", "space_group": "I-43m", "share_of_atoms": 0.093, "formation_energy_eV_per_atom": -0.258, "structure_is_from": "the Materials Project"}], "energy_above_that_mixture_meV_per_atom": 201}, "measured": ["Measured at 298 K: a = 5.709 Å, b = 8.050 Å, c = 12.019 Å, α = 96.62°, β = 102.10° and γ = 90.95° (Organic Letters, 2013; COD 1511972). The relaxed volume is 10.1% smaller. In the measured cell, the relaxed fractional coordinates put every atom but H within 0.12 Å of its measured place, and every H within 0.33 Å. A measured place of H is often rough, above all where it was found with X-rays, which hardly see H and put it too near the atom that it is bonded to."], "notes_on_the_results": {"notes": ["DFT reaches this structure both by itself and after a learned potential has taken the relaxation's first steps. No distortion of lower symmetry was looked for, except any that an order of spins or orbitals brings, so the crystal may be unstable against one.", "Its volume ends 10% smaller than in the measured structure from which it began. The calculation leaves out thermal and zero-point expansion.", "The strongest bonds, judged by their lengths, form separate C₂₆H₂₂N₆ groups, and the shortest contact between those is H–H at 2.32 Å. Between atoms other than H it is C–C at 3.26 Å.", "No moments survive from a start with parallel spins.", "The band gap is indirect, from Γ to the zone-boundary point k = (0.5, −0.5, 0). The least direct gap lies at Γ. Here k is in the reciprocal axes of the conventional cell."]}, "run_times": {"relaxation_and_ground_state": ["The learned potential PET-MAD, first guess at the structure, which DFT may not use (54 atoms): 42 s on 4 vCPUs (AMD EPYC).", "r²SCAN+rVV10 single point, 2 runs (54 atoms, 20 k-points, spin-polarised): 12 s each on 16 vCPUs (AMD EPYC).", "r²SCAN+rVV10 relaxation, 5 runs (54 atoms): from 10 s (20 k-points, 2 steps) to 30 s (20 k-points, 14 steps) on 16 vCPUs (AMD EPYC), summing to 96 s.", "r²SCAN+rVV10 single point with band energies, 2 runs (54 atoms, 20 k-points): 13 s (bands at 29 k-points) and 20 s (bands at 109 k-points) on 16 vCPUs (AMD EPYC).", "Together these used 44 vCPU-minutes."]}}